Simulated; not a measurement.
{"formula": "SnO2", "space_group": "P4_2/mnm", "property": "point defect", "of": {"defect": "H on O's site"}, "method": {"name": "r²SCAN supercell at one k-point, searched from several starting structures in PBEsol, corrected for its size, and set against HSE06's band edges, with the energies of the states that are stable or nearly so from a larger supercell of 144 atoms", "program": "VASP 6.6.1, with our DFT code for the band edges and the permittivity, and pydefect 0.10.1 for the correction", "known_error": "This sort of defect wasn't checked systematically, but donors' levels deeper than 0.1 eV were 0.4 eV from measured ones on average, and anion vacancies' 0.6 eV; formation energies were 0.5 eV off for Schottky and Frenkel pairs, nearly all in halides, and a like calculation of neutral oxygen vacancies was 0.8 eV off; those tests had no larger supercell."}, "notes": ["Charges from +1 to −1 were calculated, in a supercell of 72 atoms whose images lie 9.5 Å apart. There, at one mean-value k-point, away from Γ, VASP relaxed ten defect structures with PBEsol, and then, with r²SCAN, the best at each charge that the defect held. A relaxation stops, often at its first step in the second functional, once it is predicted to gain under 4 meV more in the first or 8 meV in the second, and that gain is counted. One that runs out of steps may have up to 50 meV left. The size correction (after Kumagai and Oba) uses a static permittivity of 9.6 to 11.9 by axis.", "The remaining notes are on the crystal's structure and ground state.", "The gap of an oxide of Zn, Cd, In or tetravalent Sn in r²SCAN is often half the real one."], "caution": "Some of these results are doubtful; see the notes after them.", "structure": {"cell": {"a": 4.76, "c": 3.201}, "sites": [["Sn", "2a", 0, 0, 0], ["O", "4f", 0.3059, 0.3059, 0]], "relaxed_in": "r²SCAN", "starting_structure": "a measured one from the Crystallography Open Database"}, "values": {"host_band_gap_eV": 2.84, "stable_charges": [1, 0], "further_charges_may_be_stable": true, "transition_levels": [{"charges": "+1/0", "above_valence_band_eV": 2.81, "below_conduction_band_eV": 0.02, "kind": "shallow donor"}], "formation_energy_with_fermi_level_at_valence_band_top_eV": {"+1": -0.79, "0": 2.03}, "formation_energy_with_fermi_level_in_mid_gap_eV": 0.63, "growth_for_these_energies": {"favours_the_defect": "most", "chemical_potentials_from_elements_at_0_K_eV": {"H": -0.71, "O": -2.8}, "in_equilibrium_with": ["H₂ gas at 1000 K and 1 bar", "elemental Sn"]}}, "measured": ["Measured on SnO2 (P42/mnm): defect level below the conduction band 50 meV (single crystal, for H, donor).", "Measured on SnO2 (P42/mnm): defect level below the conduction band 50 meV, or 0.05 eV (single crystal, for H, donor, after exposure to H2).", "Measured on SnO2 (P42/mnm): defect level below the conduction band 50 meV (for H, donor, activation energy, seen after H2 exposure)."], "ground_state": {"method": "r²SCAN", "program": "our DFT code", "energy_above_hull_meV_per_atom": 0, "magnetic_order": "none"}, "notes_on_the_results": {"notes": ["Aligned by the mean electrostatic potential, HSE06's valence-band top lies 0.90 eV below r²SCAN's, and its conduction-band bottom 0.15 eV above r²SCAN's, whose gap is 1.80 eV with the supercell's settings. These values leave out spin–orbit coupling, which hardly changes the ground state's gap. Unless it is said below, a deep level stays put while those edges move, so its depth changes by that edge's shift.", "With r²SCAN, VASP also relaxed the states that are stable or nearly so in a larger supercell, of 144 atoms whose images lie 13.5 Å apart, and corrected them likewise. That changed their energies by +0.02 eV at +1. The results include those changes, while the structures and any other state's energy are the first cell's. Counting from the valence-band top, the first cell alone gave (+1/0) shallow, about 0.025 eV from the conduction-band bottom by a hydrogen-like model.", "The level (+1/0) is shallow: no deeper state of its electron was found by a search that began in PBEsol, and a hydrogen-like model with a calculated band mass of 0.22 free-electron masses binds it by roughly 0.025 eV.", "At a charge of +1, it has 3 Sn at 2.12 to 2.17 Å and 1 O at 2.55 Å, where O had 3 Sn at 2.06 Å and 1 O at 2.61 Å.", "At a charge of −1 the extra electrons spread widely from each of the search's usual starting structures that settled in PBEsol, whose conduction band lies too low. So four distorted starting structures were relaxed again at a k-point where that band lies 1.65 eV higher. None gave a settled structure with those electrons localised in the gap. A DX centre isn't ruled out.", "H₂ and O₂ are taken as no richer than at 1000 K and 1 bar, and all else is at 0 K. Steam and hydrogen's other gaseous compounds are counted only as solids at 0 K, so in a crystal that hydrogen reduces easily the true formation energy is higher. With the Fermi level less than 0.79 eV above the valence-band top its energy is below zero, so it would form until it had pushed the Fermi level back.", "Only the nearest neighbours are listed, so longer bonds may be left out. HSE06 often makes so wide a gap too narrow, by a few tenths of an eV or, in the widest, by over 2 eV, so levels may lie further from one edge or both than is given, and one just inside the true gap may be missed. The edges' error also passes into the formation energies of charged states, and of those with a shallow or localised carrier.", "The functionals r²SCAN and HSE06 agree that this defect can turn positive (a donor level), and that it is stable at a charge of +1 and 0. A level counts here however deep it is, and needn't dope the crystal. Further charges may be stable in each. The one level that can be compared is (+1/0): r²SCAN and HSE06 make it shallow by the same hydrogen-like model, and differ by under 1% of the gap. These results aren't independent: the hybrid starts from r²SCAN's structures and spins and tries no other charge, and r²SCAN takes HSE06's band edges. The defect wasn't calculated in DD-RSH-CAM."]}, "run_times": {"this_property": ["Our DFT code, r²SCAN single point (6 atoms, 175 k-points): 2 s on 4 vCPUs (AMD EPYC).", "Our DFT code, HSE06 single point (6 atoms, 175 k-points): 9 s on 16 vCPUs (AMD EPYC).", "Our DFT code, r²SCAN single point with band energies (6 atoms, 250 k-points, bands at 4 k-points): 5 s on 4 vCPUs (AMD EPYC).", "Our DFT code, r²SCAN DFPT Γ-point phonons, permittivity and Born charges with their ground state (6 atoms, 192 k-points, further k-points of its own for the field's response): 4 s on one H100 GPU.", "pydefect, finite-size charge corrections, 11 runs: 2 s each on 4 vCPUs (AMD EPYC), summing to 22 s.", "Its runs, timed or not, include those on the perfect crystal, and any on an element, but not those behind its hull of competing phases."]}}